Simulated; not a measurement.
{"formula": "Pd5CuZn2", "space_group": "Pbam", "property": "electric field gradients and quadrupole couplings", "method": {"name": "r²SCAN", "program": "our DFT code", "known_error": "In our tests on 74 crystals, 83 quadrupole couplings of various elements lay typically 10% from the measured ones, and within 25% four times in five, though small ones can be far off."}, "notes": ["The gradients are for atoms at rest. Vzz is the tensor's principal value of largest size. A coupling is the size of eQVzz/h, for the isotope's tabulated quadrupole moment Q (Stone, IAEA, INDC(NDS)-0833, 2021). A site's number counts its element's sites in the structure's order."], "caution": "Some of these results are doubtful; see the notes after them.", "values": {"sites": {"Pd1": {"Vzz_1e21_V_per_m2": -2.58, "asymmetry": 0.25, "isotope": "105Pd", "quadrupole_coupling_size_MHz": 41.1, "highest_NQR_line_MHz": 12.2}, "Pd2": {"Vzz_1e21_V_per_m2": 1.44, "asymmetry": 0.9, "isotope": "105Pd", "quadrupole_coupling_size_MHz": 23.0, "highest_NQR_line_MHz": 6.19}, "Pd3": {"Vzz_1e21_V_per_m2": -2.75, "asymmetry": 0.6, "isotope": "105Pd", "quadrupole_coupling_size_MHz": 43.9, "highest_NQR_line_MHz": 12.4}, "Cu": {"Vzz_1e21_V_per_m2": 0.33, "asymmetry": 0.48, "Vzz_axis": "at 51° to its shortest bond (to Pd)", "isotope": "63Cu", "quadrupole_coupling_size_MHz": 1.77, "highest_NQR_line_MHz": 0.917}, "Zn": {"Vzz_1e21_V_per_m2": 1.13, "asymmetry": 0.02, "isotope": "67Zn", "quadrupole_coupling_size_MHz": 3.34, "highest_NQR_line_MHz": 1.0}}}, "structure": {"cell": {"a": 5.285, "b": 10.214, "c": 4.173}, "sites": [["Pd", "2a", 0, 0, 0], ["Pd", "4g", 0.1321, 0.2633, 0], ["Pd", "4h", 0.1695, 0.6137, 0.5], ["Cu", "2c", 0, 0.5, 0], ["Zn", "4h", 0.1633, 0.87, 0.5]], "relaxed_in": "r²SCAN", "starting_structure": "a calculated one from the Alexandria database"}, "ground_state": {"method": "r²SCAN", "program": "our DFT code", "energy_above_hull_meV_per_atom": 32, "magnetic_order": "none"}, "notes_on_the_results": {"notes": ["At Cu, a coarser mesh of k-points changes the gradient by 23%.", "By Löwdin's projections, Cu's d orbitals hold 9.78 electrons, and dxy + dx²−y² − (dxz + dyz)/2 − dz² is −0.01, with z along the axis of Vzz. These counts move charge from anions to cations, so they compare only between sites with like neighbours, and to about 0.03 electron. A positive imbalance makes Vzz more positive, but uneven p orbitals, which aren't counted, often outweigh it.", "The gradient at Pd1, Pd2 and Pd3 is what is left of large parts that cancel. In our repeats of gradients over 0.3 × 10²¹ V/m² that passed our other checks, our DFT code's and VASP's sizes differed by over a quarter at 3 of 36 sites of Pd and 12 of 55 of Pt.", "At Pd1, Pd2, Pd3 and Zn, a coarser mesh of k-points may change the gradient by up to a quarter, or by 0.04 × 10²¹ V/m² where it is small.", "Where the asymmetry is near 1, Vzz's sign and axis say little."]}, "run_times": {"this_property": ["Our DFT code, r²SCAN single point with electric field gradients, 2 runs (16 atoms): 33 s (378 k-points) and 66 s (840 k-points) on 16 vCPUs (Intel Xeon).", "Our DFT code, r²SCAN single point (16 atoms, 378 k-points): 41 s on 16 vCPUs (Intel Xeon).", "Together these used 37 vCPU-minutes."]}}